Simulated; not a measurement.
{"formula": "PbRuF5", "space_group": "C2/c", "property": "effective masses", "method": {"name": "r²SCAN without spin–orbit coupling or phonons, as the bare bands' conductivity masses, averaged over each edge's carriers at 300 K", "program": "The DFT code and BoltzTraP2 26.3.1"}, "notes": ["A carrier's mass is the harmonic mean over directions.", "The distance to the next band is the least at one k-point, among the states within 0.1 eV of the edge.", "Spin–orbit coupling on its heavy atoms can change the masses markedly.", "The moments are held in their order, which a real crystal may have lost at 300 K. Another order, even of nearly the same energy, can halve or double a heavy mass.", "Values are capped at 50 mₑ. A heavier mass is only rough, and the interpolation's noise can make it far too light.", "Coordinates of k are in the reciprocal axes of the conventional cell.", "The remaining notes are on the crystal's structure and ground state.", "The magnetic orders were compared without spin–orbit coupling, which is strong on Ru, and can change which is lowest.", "r²SCAN can choose the wrong magnetic order, or give one to a crystal that really has none."], "caution": "Some of these results are doubtful; see the notes after them.", "structure": {"cell": {"a": 9.582, "b": 6.937, "c": 7.953, "beta": 115.18}, "sites": [["Pb", "4e", 0, 0.4555, 0.25], ["Ru", "4a", 0, 0, 0], ["F", "4e", 0, 0.0823, 0.25], ["F", "8f", 0.0068, 0.2839, 0.9666], ["F", "8f", 0.2258, 0.0104, 0.6177]], "relaxed_in": "r²SCAN", "starting_structure": "a calculated one from the Alexandria database"}, "values": {"electron_mass_mₑ": "over 50", "electron_masses_by_direction_mₑ": {"along b": 36, "at 7° from a": "over 50", "at 7° from the normal to the ab plane": "over 50"}, "electron_density_of_states_mass_mₑ": 24, "effective_density_of_conduction_states_at_300_K_per_cm3": 3e+21, "conduction_bottom_at": "zone-boundary point k = (0.5, 0.5, 0)", "distance_to_the_next_conduction_band_of_its_spin_eV": 0.41, "hole_mass_mₑ": 6.6, "hole_masses_by_direction_mₑ": {"along c": 2.3, "normal to the bc plane": 41, "along b": "over 50"}, "hole_density_of_states_mass_mₑ": 15, "effective_density_of_valence_states_at_300_K_per_cm3": 1.4e+21, "valence_top_at": "zone-boundary point k = (0.5, 0.5, 0)", "distance_to_the_next_valence_band_of_its_spin_eV": 0.24}, "ground_state": {"method": "r²SCAN", "program": "dft", "energy_above_hull_meV_per_atom": 64, "magnetic_order": "antiferromagnetic"}, "notes_on_the_results": {"notes": ["The conduction band comes within 0.02 eV of its bottom at the zone-boundary point k = (0.5, 0.5, 0) too.", "Electrons, whose edge lies at the zone-boundary point k = (0.5, 0.5, 0): 36.2 mₑ along b, 110 at 7° from a and 990 at 7° from the normal to the ab plane, with a harmonic mean of 80. Their band comes within 0.02 eV of that edge at the zone-boundary point k = (0.5, 0.5, 0), where the gap counts as direct. Their density-of-states mass, with all bands and valleys, is 24.2 mₑ. At the edge's own wavevector, the next band of its spin lies 0.56 eV higher. Among the states within 0.1 eV of the edge, that vertical distance falls to about 0.41 eV.", "Holes, whose edge lies at the zone-boundary point k = (0.5, 0.5, 0): 2.33 mₑ along c, 41.2 normal to the bc plane and 1600 along b, with a harmonic mean of 6.60. Their density-of-states mass, with all bands and valleys, is 14.8 mₑ. At the edge's own wavevector, the next band of its spin lies 0.36 eV lower. Among the states within 0.1 eV of the edge, that vertical distance falls to about 0.24 eV.", "The gap of these bands, 0.82 eV, is well under HSE06's, 2.68, so their edges may be other states than the real ones, or have other shapes.", "The remaining notes are on the crystal's structure and ground state.", "Without a U, the gap in r²SCAN of a compound with moments on an open d shell can be several times too narrow."], "on_the_method": {"known_error": "We have no test on magnets or on bands as narrow as its electrons' and holes', whose masses depend strongly on the functional, and whose real carriers often hop as small polarons."}}, "run_times": {"this_property": ["r²SCAN single point with band energies, 5 runs (14 atoms, 189 k-points, spin-polarised): from 13 s (bands at 1 k-point) to 84 s (bands at 320 k-points) on 16 vCPUs, summing to 4.2 min.", "BoltzTraP2, band interpolation and Boltzmann transport (14 atoms, 8 bands, 391 irreducible k-points): 6 s on 4 vCPUs (AMD EPYC).", "Together these used 67 vCPU-minutes."]}}